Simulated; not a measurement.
{"formula": "Sr3Se2S", "space_group": "P-3m1", "property": "phonon spectrum", "method": {"name": "harmonic phonons by finite displacements in r²SCAN+rVV10", "program": "The DFT code for the forces and phonopy 4.13 for the interpolation, with our own scripts for the force constants and sums", "known_error": "In our tests of r²SCAN on insulators without moments, the highest optical frequency at Γ, without any longitudinal shift, was typically 1.3% from the measured one (91 crystals) and the entropy at 298 K 1.2% (62), with nine in ten within about 6 and 4%, but one soft polar mode was 30% too low."}, "notes": ["The force constants are from frozen waves at 8 distinct wavevectors, on a superlattice that is at least 15 Å across.", "The LO–TO splitting is from Born charges and ε∞ found by perturbation theory with r²SCAN.", "The optical frequencies at Γ are without the shift of the longitudinal modes.", "The sums over the modes are given whether or not the crystal survives to each temperature, and leave out anharmonicity and thermal expansion.", "An instability between the calculated wavevectors could be missed, as could a weak one to a uniform strain.", "The Debye temperature is that of a Debye spectrum with the same mean frequency, and can lie far from the usual one, which rests on the sound waves.", "The dispersion's lines are in the reciprocal axes of the conventional cell, and run from Γ up to the wave that doubles the primitive cell. A point with * is interpolated, which is least sure for the lowest branches, and can make a real mode imaginary. At ζ = 0 the longitudinal modes have their shift for that direction.", "The remaining notes are on the crystal's structure and ground state.", "The gap in r²SCAN+rVV10 is typically 20 to 30% too narrow, by our tests."], "values": {"has_imaginary_modes": false, "highest_frequency_cm-1": 265, "optical_frequencies_at_gamma_cm-1": [82, 82, 89, 89, 120, 131, 132, 132, 140, 140, 156, 183, 183, 194, 239], "highest_longitudinal_frequency_at_gamma_cm-1": 265, "frequencies_at_zone_boundary_cm-1": {"A": [45, 45, 49, 49, 64, 70, 105, 105, 128, 128, 142, 142, 170, 174, 183, 183, 207, 265], "M": [73, 73, 91, 101, 103, 107, 116, 123, 132, 142, 144, 149, 155, 160, 169, 187, 194, 226], "L": [75, 86, 88, 97, 105, 105, 113, 119, 130, 140, 145, 154, 154, 157, 174, 187, 194, 225]}, "dispersion_cm-1": {"(ζ, 0, 0)": {"ζ = 0": [0, 0, 0, 82, 82, 89, 89, 120, 131, 132, 132, 140, 156, 156, 183, 194, 239, 244], "ζ = 1/8*": [30, 32, 49, 79, 79, 91, 95, 125, 131, 133, 136, 142, 154, 161, 184, 185, 230, 243], "ζ = 1/4*": [56, 63, 76, 82, 86, 95, 103, 129, 131, 139, 144, 146, 148, 162, 172, 186, 212, 238], "ζ = 3/8*": [71, 77, 81, 91, 95, 105, 121, 130, 130, 138, 145, 147, 151, 158, 171, 187, 198, 230], "ζ = 1/2": [73, 73, 91, 101, 103, 107, 116, 123, 132, 142, 144, 149, 155, 160, 169, 187, 194, 226]}, "(ζ, ζ, 0)": {"ζ = 0": [0, 0, 0, 82, 82, 89, 89, 120, 131, 132, 132, 140, 156, 156, 183, 194, 239, 244], "ζ = 1/6": [58, 77, 80, 82, 95, 101, 106, 125, 130, 139, 147, 147, 152, 157, 169, 189, 208, 234], "ζ = 1/4*": [81, 88, 88, 103, 106, 108, 114, 122, 139, 139, 143, 148, 154, 156, 161, 194, 200, 221], "ζ = 1/3": [94, 95, 95, 101, 101, 107, 131, 133, 133, 140, 140, 147, 153, 155, 155, 193, 210, 210], "ζ = 1/2": [73, 73, 91, 101, 103, 107, 116, 123, 132, 142, 144, 149, 155, 160, 169, 187, 194, 226]}, "(0, 0, ζ)": {"ζ = 0": [0, 0, 0, 82, 82, 89, 89, 120, 132, 132, 134, 140, 140, 183, 183, 194, 203, 265], "ζ = 1/8*": [12, 12, 17, 76, 76, 93, 93, 112, 132, 132, 140, 140, 142, 183, 183, 192, 204, 265], "ζ = 1/4*": [24, 24, 34, 67, 67, 98, 99, 99, 130, 130, 141, 141, 152, 183, 183, 187, 206, 265], "ζ = 3/8*": [36, 36, 50, 58, 58, 83, 103, 103, 128, 128, 141, 141, 163, 180, 183, 183, 207, 265], "ζ = 1/2": [45, 45, 49, 49, 64, 70, 105, 105, 128, 128, 142, 142, 170, 174, 183, 183, 207, 265]}}, "density_of_states": {"bin_width_cm-1": 20, "percent_of_modes": [0, 1, 3, 8, 14, 13, 16, 22, 7, 8, 3, 5, 1, 0]}, "mean_frequency_cm-1": 134, "mean_frequency_by_element_cm-1": {"Sr": 119, "Se": 126, "S": 195}, "debye_temperature_of_the_mean_frequency_K": 257, "widest_gap_cm-1": 0, "zero_point_energy_meV_per_atom": 24.9, "vibrational_free_energy_meV_per_atom": {"50 K": 24, "100 K": 20, "200 K": -3, "298 K": -37, "600 K": -185, "1000 K": -442}, "vibrational_entropy_J_per_K_mol_atoms": {"50 K": 4.3, "100 K": 14.0, "200 K": 28.5, "298 K": 37.9, "600 K": 55.0, "1000 K": 67.7}, "isochoric_heat_capacity_J_per_K_mol_atoms": {"50 K": 9.3, "100 K": 18.3, "200 K": 22.9, "298 K": 24.0, "600 K": 24.7, "1000 K": 24.9}, "isochoric_specific_heat_at_298_K_J_per_g_K": 0.318, "mean_on_site_force_constant_N_per_m": {"Sr": 80, "Se": 79, "S": 74}, "rms_displacement_along_one_axis_at_298_K_Å": {"Sr": 0.095, "Se": 0.094, "S": 0.096}, "rms_displacement_along_one_axis_at_0_K_Å": {"Sr": 0.043, "Se": 0.044, "S": 0.054}, "rms_displacement_by_axis_at_298_K_Å": {"Sr": {"c": 0.095, "perpendicular to c": 0.095}, "Se": {"c": 0.094, "perpendicular to c": 0.095}, "S": {"c": 0.096, "perpendicular to c": 0.096}}}, "structure": {"cell": {"a": 4.359, "c": 10.686}, "sites": [["Sr", "1a", 0, 0, 0], ["Sr", "2d", "1/3", "2/3", 0.3406], ["Se", "2d", "1/3", "2/3", 0.8297], ["S", "1b", 0, 0, 0.5]], "relaxed_in": "r²SCAN+rVV10", "starting_structure": "a calculated one from the Open Quantum Materials Database"}, "ground_state": {"method": "r²SCAN+rVV10", "program": "dft", "energy_above_hull_meV_per_atom": 5, "magnetic_order": "none"}, "notes_on_the_results": {"notes": ["The zone's boundary is listed only where a wave doubles the cell. The softest mode there has 55% of its kinetic energy on Sr and 45% on Se, and moves the atoms mostly perpendicular to c. Sr moves furthest.", "The spectrum has no gap wider than 6 cm⁻¹."]}, "run_times": {"this_property": ["r²SCAN+rVV10 single point, 26 runs: from 10 s (6 atoms, 72 k-points) to 36 s (12 atoms, 36 k-points) on 4 vCPUs, summing to 8.9 min.", "r²SCAN+rVV10 single point, 16 runs: from 10 s (18 atoms, 24 k-points) to 26 s (36 atoms, 12 k-points) on 16 vCPUs (AMD EPYC), summing to 4.5 min.", "r²SCAN DFPT permittivity and Born charges with their ground state (6 atoms, 81 k-points, further k-points of its own for the field's response): 27 s on 4 vCPUs (AMD EPYC).", "phonopy, phonon spectrum and thermal properties from given force constants (6 atoms): 2 s on 4 vCPUs (AMD EPYC).", "phonopy, phonon density of states from given force constants (6 atoms): 2 s on 4 vCPUs (AMD EPYC).", "phonopy, phonon dispersion from given force constants (6 atoms): 2 s on 4 vCPUs (AMD EPYC).", "Together these used 1.8 vCPU-hours."]}}